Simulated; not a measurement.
{"formula": "NiGaO3", "space_group": "P-1", "property": "relaxed structure and formation energy", "method": {"name": "r²SCAN+U (U = 2.4 eV on Ni)", "program": "dft", "known_error": "On oxides and halides with a U in our tests, it missed measured formation enthalpies by 0.03 eV per atom and volumes by 1% on average. Its competing phases and elements may have used any of our builds. Put on one zero, their energies agreed within 0.13 meV per atom in nine of ten, but about one magnetic run in fifty ended in another state."}, "notes": ["A learned potential took the relaxation's first steps, and DFT finished it. No distortion of lower symmetry was looked for, except any that an order of spins or orbitals brings, so the crystal may be unstable against one.", "The hull is built from a list of measured and predicted phases of these elements, in the same method. Most of those were relaxed by a learned potential and then loosely by DFT, which in a few left the potential's cell as it was.", "The energies of the metals with a U, and of O₂, F₂ and Cl₂, each have a shift that is fitted to measured formation enthalpies.", "A label such as O1 counts that element's sites, in the structure's order.", "The formation energy is relative to Ni's fitted energy, α-Ga and O₂'s fitted energy.", "Our list of phases has no other structure of this formula, so none was compared.", "Its gap is called direct or indirect in the zone of the magnetic cell, which is twice as large as the crystal's primitive cell and folds its bands.", "In our tests on oxides, the gap in r²SCAN with a U missed measured ones by 0.5 eV on average, and was about as often too wide as too narrow.", "r²SCAN+U can choose the wrong magnetic order, or give one to a crystal that really has none."], "caution": "Some of these results are doubtful; see the notes after them.", "structure": {"cell": {"a": 4.871, "b": 4.927, "c": 5.187, "alpha": 62.45, "beta": 89.3, "gamma": 62.32}, "sites": [["Ni", "2i", 0.1546, 0.1928, 0.4626], ["Ga", "2i", 0.3578, 0.7831, 0.0734], ["O", "2i", 0.049, 0.0075, 0.2537], ["O", "2i", 0.2529, 0.2919, 0.7481], ["O", "2i", 0.4294, 0.3167, 0.2421]], "relaxed_in": "r²SCAN+U (U = 2.4 eV on Ni)", "before_relaxation": {"source": "a calculated one from the Alexandria database", "space_group": "P-1", "cell": {"a": 4.943, "b": 4.99, "c": 5.25, "alpha": 62.41, "beta": 89.32, "gamma": 62.27}, "sites": [["Ni", "2i", 0.1546, 0.1936, 0.4613], ["Ga", "2i", 0.3588, 0.7822, 0.0749], ["O", "2i", 0.0481, 0.0083, 0.2529], ["O", "2i", 0.2515, 0.2929, 0.7486], ["O", "2i", 0.4323, 0.3146, 0.2437]]}}, "values": {"formation_energy_eV_per_atom": -1.503, "energy_above_hull_meV_per_atom": 113, "band_gap_eV": 0.7, "gap_is_direct": false, "least_direct_gap_eV": 0.75, "density_g_per_cm3": 6.21, "volume_Å3_per_atom": 9.44, "magnetic_order": "antiferromagnetic", "kind_of_order_is_decided_in_this_method": true, "net_moment_μB_per_formula_unit": 0.0, "dimensions_of_bonding": 3, "is_polar": false, "nearest_neighbours_Å": {"Ni–O": 1.88, "Ga–O": 1.89}, "neighbours": {"Ni": "6 O at 1.88 to 2.13 Å [NiO₆ octahedron, uneven bonds, angles 82 to 99°]", "Ga": "6 O at 1.89 to 2.11 Å [GaO₆ octahedron, uneven bonds, angles 74 to 106°]", "O1": "2 Ni at 1.91 Å and 2 Ga at 1.93 and 2.11 Å", "O2": "2 Ni at 1.89 and 2.09 Å and 2 Ga at 1.91 and 2.08 Å", "O3": "2 Ni at 1.88 and 2.13 Å and 2 Ga at 1.89 and 2.06 Å"}, "shortest_distances_of_other_pairs_Å": {"Ni–Ga": 2.72, "Ni–Ni": 2.83, "Ga–Ga": 2.88}, "lowest_mixture_of_other_formulas": [{"formula": "NiGa2O4", "space_group": "P4_122", "share_of_atoms": 0.7, "formation_energy_eV_per_atom": -1.951, "structure_is_from": "OQMD"}, {"formula": "Ni7O8", "space_group": "Fm-3m", "share_of_atoms": 0.214, "formation_energy_eV_per_atom": -1.166, "structure_is_from": "our own calculations"}, {"formula": "O2", "share_of_atoms": 0.086}], "energy_above_that_mixture_meV_per_atom": 113}, "notes_on_the_results": {"notes": ["Through its 6 O, Ni shares a face with 1 Ga, edges with 3 Ni, and corners with 9 Ga. Through its 6 O, Ga shares a face with 1 Ni, edges with 3 Ga, and corners with 9 Ni.", "Occupations of the d shells' natural orbitals, out of 1 for each spin, with U = 2.4 eV on Ni: Ni, majority 1.00 × 3, 0.99, 0.61 and minority 1.00 × 2, 0.99, 0.34, 0.22.", "The electrons with a U may settle in several states, and this is the lowest that a search found in this cell."]}, "run_times": {"relaxation_and_ground_state": ["The learned potential PET-OMat, first guess at the structure, which DFT may not use (10 atoms): 8 s on 4 vCPUs (AMD EPYC).", "r²SCAN+U single point, 7 runs: from 8 s (10 atoms, 210 k-points, light settings) to 18 s (10 atoms, 120 k-points, spin-polarised) on 4 vCPUs (AMD EPYC), summing to 89 s.", "r²SCAN+U single point, 26 runs (spin-polarised): from 7 s (10 atoms, 210 k-points, light settings) to 25 s (10 atoms, 448 k-points) on 16 vCPUs (AMD EPYC), summing to 5.2 min.", "r²SCAN+U search for the lowest filling of the orbitals, 3 runs (spin-polarised, light settings): from 10 s (20 atoms, 18 k-points) to 12 s (10 atoms, 3×3×3 k-mesh) on 4 vCPUs (AMD EPYC), summing to 33 s.", "r²SCAN+U relaxation, 3 runs (spin-polarised): from 33 s (10 atoms, 210 k-points, 9 steps) to 38 s (10 atoms, 448 k-points, 5 steps) on 16 vCPUs (AMD EPYC), summing to 1.8 min.", "r²SCAN+U single point with band energies, 3 runs (20 atoms, 224 k-points, spin-polarised): from 24 s (bands at 54 k-points) to 46 s (bands at 365 k-points) on 16 vCPUs (AMD EPYC), summing to 95 s.", "Together these used 2.4 vCPU-hours."]}}